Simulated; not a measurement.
{"formula": "AlOCl", "space_group": "Pmmn", "property": "relaxed structure and ground state", "method": {"name": "r²SCAN", "program": "ABINIT 10.8.3", "in_general": "The crystal is relaxed with density functional theory in ABINIT, a plane-wave PAW code, using r²SCAN, a meta-GGA functional, with spin. DFT starts from a learned potential's guess (PET-MAD or PET-OMat) where that lies near the starting structure, and from the starting structure too where the guess goes far. A few collinear magnetic orders are tried wherever a moment survives, and the relaxation keeps the starting symmetry unless such an order lowers it. All this is at 0 K, for perfectly ordered crystals, without zero-point energy, spin–orbit coupling, a Hubbard U or long-range dispersion forces. ABINIT's PAW files are the JTH set, which was made with PBE.", "caveats": ["With this program's PAW files, the formation energies of some oxides, nitrides and fluorides lay 0.04 to 0.07 eV per atom from another program's in tests."]}, "values": {"volume_Å3_per_atom": 15.39, "density_g_per_cm3": 2.82, "formation_energy_eV_per_atom": -2.614, "band_gap_eV": 6.57, "least_direct_gap_eV": 6.87, "magnetic_order": "none"}, "structure": {"origin_choice": 2, "cell": {"a": 3.152, "b": 3.62, "c": 8.093}, "sites": [["Al", "2a", 0.25, 0.25, 0.1018], ["O", "2b", 0.25, 0.75, 0.0475], ["Cl", "2b", 0.25, 0.75, 0.6913]], "relaxed_in": "r²SCAN", "starting_structure": "a calculated one from the Materials Project", "before_relaxation": {"space_group": "Pmmn", "origin_choice": 2, "cell": {"a": 3.141, "b": 3.619, "c": 7.926}, "sites": [["Al", "2a", 0.25, 0.25, 0.1036], ["O", "2b", 0.25, 0.75, 0.0486], ["Cl", "2b", 0.25, 0.75, 0.6856]]}}, "notes_on_the_results": {"notes": ["Relaxed AlOCl: space group Pmmn, 6 atoms in the primitive cell, 15.39 Å³ per atom, 2.82 g/cm³", "Neighbours: Al has 4 O (2 at 1.86 and 2 at 1.99 Å) and 2 Cl at 2.30 Å [AlO₄Cl₂ octahedron, angles 82 to 105°]. O has 4 Al (2 at 1.86 and 2 at 1.99 Å). Cl has 2 Al at 2.30 Å (87° apart). The shortest Al–Al distance is 2.91 Å.", "The strongest bonds, judged by their lengths, form layers, and the shortest contact between those is Cl–Cl at 3.92 Å.", "Formation energy: −2.614 eV per atom, from fcc Al (space group Fm-3m), O₂ molecules and Cl₂ molecules.", "Magnetism: no moments survive from a start with parallel spins.", "Band gap (r²SCAN): 6.57 eV, indirect, from a point near k = (0.44, 0, 0.5) to Γ. The least direct gap is 6.87 eV, at Γ. Here k is in the reciprocal axes of the conventional cell."]}, "run_times": {"this_calculation": ["ABINIT, r²SCAN single point (6 atoms, 60 k-points, spin-polarised, light settings): 51 s on 16 vCPUs (AMD EPYC).", "The learned potential PET-OMat, finite-difference Hessian to precondition DFT's relaxation, 2 runs (6 atoms): 8 to 9 s each on 4 vCPUs.", "ABINIT, r²SCAN relaxation, 2 runs (6 atoms): 2.2 min (210 k-points, 3 steps) and 3.3 min (60 k-points, 4 steps) on 16 vCPUs (AMD EPYC).", "ABINIT, r²SCAN single point with band energies (6 atoms, 100 k-points, bands at 154 k-points): 69 s on 16 vCPUs (Intel Xeon).", "Together these used 2.0 vCPU-hours."]}}